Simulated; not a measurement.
{"formula": "Li2HgI4", "space_group": "I-42m", "property": "refractive index and optical absorption", "method": {"name": "r²SCAN with spin–orbit coupling, by independent particles, with the shift that would give HSE06's gap without the coupling, and without excitons, local fields or phonons", "program": "dft", "known_error": "In our tests it missed 15 measured gaps of compounds of Tl, Pb or Bi by 0.4 eV on average, mostly too low, and eight refractive indices were 4% too high."}, "notes": ["Each transition is smeared by 0.1 eV, which limits how well an onset is placed.", "The onsets share the error of HSE06's gap. In our tests on 150 semiconductors to which it gave 1 to 4 eV, HSE06 missed the measured gap by 0.3 eV on average, and was up to about 1 eV too narrow in ionic ones.", "The remaining notes are on the crystal's structure and ground state.", "The gap of a halide in r²SCAN+rVV10 is typically 25 to 35% too narrow, by our tests.", "With spin–orbit coupling a gap in r²SCAN+rVV10 is usually too narrow, so it needn't be nearer the real one than the gap without."], "values": {"refractive_index_at_long_wavelengths": 2.06, "electronic_permittivity": 4.23, "refractive_index_at_589_nm": 2.19, "refractive_index_at_589_nm_by_polarisation": {"across c": 2.21, "along c": 2.16}, "birefringence_at_long_wavelengths": 0.033, "birefringence_at_589_nm": 0.045, "abbe_number": null, "onset_of_direct_absorption_at_1_per_μm_eV": 2.75, "onset_above_band_gap_eV": 0.02, "onset_of_direct_absorption_at_10_per_μm_eV": 3.25, "direct_absorption_at_589_nm_per_μm": 0, "efficiency_of_an_ideal_solar_cell_0.5_μm_thick_by_direct_absorption_percent": 7.7}, "structure": {"cell": {"a": 6.33, "c": 12.419}, "sites": [["Li", "4d", 0, 0.5, 0.25], ["Hg", "2a", 0, 0, 0], ["I", "8i", 0.2346, 0.2346, 0.3766]], "relaxed_in": "r²SCAN+rVV10", "starting_structure": "a calculated one, made by putting other elements into a structure from the Materials Project or the Crystallography Open Database and relaxing it with the learned potential PET-OMat"}, "ground_state": {"method": "r²SCAN+rVV10", "program": "dft", "energy_above_hull_meV_per_atom": 9, "magnetic_order": "none"}, "notes_on_the_results": {"notes": ["Every transition is moved up by 0.59 eV, which without the coupling would make the least direct gap 3.02 eV, as in HSE06. The coupling narrows r²SCAN's least direct gap by 0.29 eV, to 2.14 eV, which the shift makes 2.73 eV. It narrows r²SCAN's band gap by 0.29 eV, and the same change turns the 3.02 eV in HSE06 into 2.73 eV.", "Up to 10 eV, the mean ε₂, smoothed by 0.1 eV, has peaks of 3.7 at 3.6 eV, 3.6 at 4.4 eV and 6.5 at 8.6 eV.", "The mean index rises by 0.1494 from 656 to 486 nm, for an Abbe number of 8.0, which doesn't count, since the crystal absorbs at or near those wavelengths.", "Sunlight (AM1.5G) offers 3.7 mA/cm² above the band gap of 2.73 eV, of which a film 500 nm thick on a mirror, with no reflection at its front, absorbs 3.4. With only the radiative loss of a perfect absorber with that gap, a film's efficiency would be 7.7%.", "Without the coupling, by the same functional and shift, absorption would reach 1 per μm at 3.03 eV, which is 0.01 eV above its band gap of 3.02 eV; the index at 589 nm would be 2.17; the Abbe number would be 9.9; a film's efficiency would be 4.1%."]}, "run_times": {"this_property": ["r²SCAN single point, 2 runs (7 atoms): 5 s (36 k-points) and 9 s (147 k-points) on 4 vCPUs.", "r²SCAN single point with band energies, 2 runs (7 atoms, 36 k-points): 8 s (bands at 3 k-points) and 14 s (bands at 39 k-points) on 4 vCPUs (Intel Xeon).", "HSE06 single point with band energies (7 atoms, 75 k-points, bands at 5 k-points): 29 s on 16 vCPUs (AMD EPYC).", "r²SCAN+SOC single point with band energies (7 atoms, 36 k-points, with a search for the band edges over many further k-points): 4 s on 16 vCPUs (AMD EPYC).", "r²SCAN+SOC single point with independent-particle optics (7 atoms, 5×5×5 k-mesh, 20×20×20 k-mesh for the optics, 180 bands): 4.1 min on 16 vCPUs (AMD EPYC).", "r²SCAN single point with independent-particle optics (7 atoms, 5×5×5 k-mesh, 20×20×20 k-mesh for the optics, 90 bands): 82 s on 16 vCPUs (Intel Xeon).", "r²SCAN single point with independent-particle optics (7 atoms, 75 k-points, 90 bands, k·p interpolation between the k-points): 41 s on 4 vCPUs (Intel Xeon).", "Together these used 1.7 vCPU-hours."]}}